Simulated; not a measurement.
{"formula": "LaSi2P6", "space_group": "Cmc2_1", "property": "point defect", "of": {"defect": "Ge on P's site", "site": ["P", "4a", 0, 0.0774, 0.7182]}, "method": {"name": "HSE06 supercell at one k-point, with the atoms held where r²SCAN left them after a search in PBEsol, and corrected for its size", "program": "VASP 6.6.1, with our DFT code for the band gap and the permittivities, and pydefect 0.10.1 for the correction", "known_error": "Only two deep acceptors' levels were checked, which were 0.06 and 0.13 eV deeper than measured."}, "notes": ["Only the nearest neighbours are listed, so longer bonds may be left out.", "A shallow level's depth isn't the hybrid's own, since the model takes its mass and permittivity from the study in r²SCAN."], "caution": "Some of these results are doubtful; see the notes after them.", "values": {"host_band_gap_eV": 1.46, "stable_charges": [0, -1], "transition_levels": [{"charges": "0/-1", "above_valence_band_eV": 0.14, "below_conduction_band_eV": 1.32, "kind": "shallow acceptor"}]}, "structure": {"cell": {"a": 10.183, "b": 28.373, "c": 10.474}, "sites": [["La", "4a", 0, 0.0413, 0], ["La", "4a", 0, 0.234, 0.4611], ["La", "4a", 0, 0.31, 0.9804], ["La", "4a", 0, 0.4187, 0.575], ["Si", "8b", 0.1608, 0.0807, 0.3981], ["Si", "8b", 0.1707, 0.4336, 0.2164], ["Si", "8b", 0.1712, 0.1785, 0.1899], ["Si", "8b", 0.1772, 0.1649, 0.8569], ["P", "4a", 0, 0.0429, 0.2981], ["P", "4a", 0, 0.0774, 0.7182], ["P", "4a", 0, 0.1554, 0.7239], ["P", "4a", 0, 0.2267, 0.1732], ["P", "4a", 0, 0.3173, 0.6979], ["P", "4a", 0, 0.3455, 0.3666], ["P", "4a", 0, 0.4257, 0.9362], ["P", "4a", 0, 0.4683, 0.113], ["P", "8b", 0.1537, 0.0478, 0.5964], ["P", "8b", 0.1553, 0.3547, 0.223], ["P", "8b", 0.1604, 0.458, 0.8238], ["P", "8b", 0.1653, 0.2669, 0.6898], ["P", "8b", 0.1995, 0.4707, 0.4014], ["P", "8b", 0.2035, 0.156, 0.3953], ["P", "8b", 0.2053, 0.1233, 0.0386], ["P", "8b", 0.2063, 0.2415, 0.8851]], "relaxed_in": "r²SCAN", "starting_structure": "a calculated one from the Materials Project"}, "ground_state": {"method": "r²SCAN", "program": "our DFT code", "energy_above_hull_meV_per_atom": 0, "magnetic_order": "none"}, "notes_on_the_results": {"notes": ["Charges from +1 to −1 were calculated, in a supercell of 72 atoms whose images lie 10.2 Å apart. There, at one mean-value k-point, away from Γ, VASP relaxed ten defect structures with PBEsol, and then, with r²SCAN, the best at each charge that the defect held. A relaxation stops, often at its first step in the second functional, once it is predicted to gain under 4 meV more in the first or 8 meV in the second, and that gain is counted. One that runs out of steps may have up to 50 meV left. The size correction (after Kumagai and Oba) uses a static permittivity of 13.4 to 15.2 by axis. Of three sites it is on the one that is lowest at a charge of −1, by 0.44 and 0.86 eV in PBEsol. Its other charges were started only there, and on another site its levels may differ. Of the 16 sites that P has, only three were calculated.", "VASP then ran HSE06 on two of the defect's structures and on the perfect cell, with the atoms held. Those are the states that were stable in r²SCAN or might become so, and the hybrid hasn't tested any other charge. The valence-band top is the perfect cell's highest level, moved by r²SCAN's step from its k-point to the true top, and the gap of 1.5 eV is HSE06's by our DFT code.", "As the Fermi level rises through the gap, the defect's charge goes from 0 to −1. (0/−1) is shallow: no deeper state of its hole was found, and a hydrogen-like model with a calculated band mass of 2.1 free-electron masses binds it by roughly 0.14 eV. No positive state was found to be stable in the gap.", "Counting from the valence-band top, the study from r²SCAN's energies, in the same gap, has (0/−1) shallow, about 0.14 eV from the valence-band top by a hydrogen-like model.", "At a charge of −1, it has 3 P at 2.34 Å, where P had 3 P at 2.19 to 2.21 Å.", "In HSE06 some of the charge is in a band at a charge of 0, so that state is left out.", "Much of the conduction-band bottom lies on La, whose 4f levels r²SCAN misplaces, so the defect's levels are less sure than usual.", "These further numbers aren't settled. A state at a charge of 0 isn't counted, since some of the charge is in a band. If it is counted, then by HSE06's own states, at 0 and −1, (0/−1) lies 0.14 eV above the valence-band top. The energy of so spread a hole depends on the cell. At its one k-point, the perfect crystal's highest filled level lies 0.09 eV below the valence-band top, and the hole gains up to 0.09 eV by exchange with itself.", "The remaining notes are on the crystal's structure and ground state.", "At its size, the gap in r²SCAN is typically 20 to 40% too narrow, by our tests, and can be under half the real one."]}, "run_times": {"this_property": ["Our DFT code, r²SCAN single point (72 atoms, 15 k-points): 26 s on 16 vCPUs (AMD EPYC).", "Our DFT code, HSE06 single point with band energies (72 atoms, 6 k-points, bands at 3 k-points): 45 min on 32 vCPUs (AMD EPYC).", "Our DFT code, r²SCAN single point with band energies (72 atoms, 15 k-points, bands at 4 k-points): 34 s on 16 vCPUs (AMD EPYC).", "Our DFT code, r²SCAN DFPT Γ-point phonons, permittivity and Born charges with their ground state (72 atoms, 3×3×3 k-mesh, further k-points of its own for the field's response): 34 min on 16 vCPUs (AMD EPYC).", "pydefect, finite-size charge corrections, 10 runs: 2 to 3 s each on 4 vCPUs (AMD EPYC), summing to 26 s.", "Its runs, timed or not, include those on the perfect crystal, and the semilocal search for the defect's structures."]}}